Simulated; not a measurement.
{"formula": "GdNbO4", "space_group": "P2/c", "property": "magnetic ordering temperature, exchange couplings and magnons", "method": {"name": "r²SCAN fit to collinear orders' energies, with a classical Monte Carlo", "program": "The DFT code and UppASD 6.0.2", "known_error": "Our tests had too few crystals with such spins to give its error."}, "notes": ["These values belong to the calculated collinear order, which may well not be the real one, and another order would have others.", "The couplings are from the energies of collinear orders, with the relaxed crystal held. 17 runs were made, in cells of up to 24 atoms. The k-meshes have 30 to 72 points.", "The model leaves out anisotropy, which can hold a collinear order against a small gain.", "The Curie–Weiss temperature is much rougher than an ordering temperature, and can have the wrong sign where couplings compete.", "A coupling's neighbours are the number of such pairs that an atom of its first site has, on average.", "With the same couplings, quantum spins S would have mean-field and Curie–Weiss temperatures (S + 1)/S times as large as these classical ones.", "The model leaves out the spins' dipolar energy, which matters where they order at a few kelvin.", "The remaining notes are on the crystal's structure and ground state.", "In a wide-gap oxide of Ti, V, Nb, Ta, Mo or W, the gap in r²SCAN is typically 0 to 15% below the measured edge of absorption, by our tests.", "r²SCAN can choose the wrong magnetic order, or give one to a crystal that really has none."], "caution": "Some of these results are doubtful; see the notes after them.", "structure": {"cell": {"a": 5.154, "b": 5.495, "c": 5.363, "beta": 95.86}, "sites": [["Gd", "2e", 0, 0.2404, 0.25], ["Nb", "2f", 0.5, 0.6999, 0.25], ["O", "4g", 0.2555, 0.0836, 0.5995], ["O", "4g", 0.2668, 0.4397, 0.9811]], "relaxed_in": "r²SCAN", "starting_structure": "a calculated one from the Alexandria database"}, "values": {"neel_temperature_K": null, "mean_field_temperature_K": null, "curie_weiss_temperature_K": -4.6, "model_keeps_the_order": false, "magnon_bandwidth_meV": null, "mean_spins_with_what_they_induce_μB": {"Gd": 7.0}, "chief_couplings": [{"pair": "Gd–Gd", "distance_Å": 3.76, "neighbours": 2, "spins": "opposed", "J_meV": -0.38}, {"pair": "Gd–Gd", "distance_Å": 3.92, "neighbours": 2, "spins": "opposed", "J_meV": -0.2}, {"pair": "Gd–Gd", "distance_Å": 5.36, "neighbours": 2, "spins": "parallel", "J_meV": -0.02}, {"pair": "Gd–Gd", "distance_Å": 5.49, "neighbours": 2, "spins": "parallel", "J_meV": -0.01}, {"pair": "Gd–Gd", "distance_Å": 6.16, "neighbours": 2, "spins": "opposed", "J_meV": 0.01}, {"pair": "Gd–Gd", "distance_Å": 6.25, "neighbours": 2, "spins": "opposed", "J_meV": 0.02}]}, "ground_state": {"method": "r²SCAN", "program": "dft", "energy_above_hull_meV_per_atom": 0, "magnetic_order": "antiferromagnetic"}, "notes_on_the_results": {"notes": ["They are fitted to E = −Σ J e·e over pairs of unit vectors, so a positive J favours parallel spins. There are 7 couplings, out to 6.3 Å, which take in those of longer bonds. Of the couplings, 1 is too small to tell from none, and taken as none. The fit misses the energies by 0.01 meV per spin, where those energies span 1.2 meV per spin. One of the orders lies 0.05 meV per spin below the calculated order.", "All of one atom's couplings add up to: Gd +1.06 meV. In such a sum each counts as positive where it favours this order. In the model, parallel spins lie 1.1 meV per spin above this order, with the structure held.", "Cooled in UppASD, the model ends in another collinear order, 0.05 meV per spin below this order. That gain is 8.3% of the cooled state's energy. In that state the Gd–Gd pairs at 6.16 Å that are opposed in this order have a mean cosine of +1.00, and the Gd–Gd pairs at 6.25 Å that are opposed in this order have a mean cosine of +1.00.", "In a classical Monte Carlo (UppASD) the cooled state orders at 2.5 K, against 4.5 K in mean field. Since that state isn't the collinear order that was calculated, neither of its temperatures is given as a value."]}, "run_times": {"this_property": ["r²SCAN single point, 6 runs (spin-polarised): from 17 s (12 atoms, 72 k-points) to 23 s (24 atoms, 30 k-points) on 4 vCPUs (AMD EPYC), summing to 2.0 min.", "r²SCAN single point, 11 runs (24 atoms, spin-polarised): from 8 s to 15 s (both of those: 36 k-points) on 16 vCPUs (AMD EPYC), summing to 1.9 min.", "UppASD, classical Heisenberg Monte Carlo temperature scan with the model's ground state (2 spins and 12 couplings per cell, supercells of some thousands of spins): 21 s on 16 vCPUs (Intel Xeon).", "Together these used 44 vCPU-minutes."]}}